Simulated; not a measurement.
{"formula": "UB4", "space_group": "P4/mbm", "property": "relaxed structure and ground state", "method": {"name": "B3LYP", "program": "dft", "in_general": "The crystal is relaxed with density functional theory in a plane-wave PAW code, using B3LYP, a hybrid functional that was fitted to molecules, with a fifth of exact exchange, with spin. DFT starts from a learned potential's guess (PET-MAD or PET-OMat) where that lies near the starting structure, and from the starting structure too where the guess goes far. A few collinear magnetic orders are tried wherever a moment survives, and the relaxation keeps the starting symmetry unless such an order lowers it. All this is at 0 K, for perfectly ordered crystals, without zero-point energy, spin–orbit coupling, a Hubbard U or long-range dispersion forces. Here r²SCAN relaxes each crystal first and searches its magnetic orders. B3LYP then relaxes it again on a coarser k-mesh, and its energy is corrected to the usual mesh by the change that r²SCAN shows between the two. In HSE06, where we tested it, that leaves an error of about 2 meV per atom in an insulator, and up to 20 in a metal. Where both functionals give a crystal no moments and a gap of over 0.15 eV, and r²SCAN shows that the coarser mesh displaces its structure, that is corrected in the same way.", "caveats": ["Elemental U has several states of the f electrons in B3LYP, and we haven't checked that the lowest is found. So a formation energy is less sure than usual.", "The moments on uranium are the spins alone, without the orbital moment, which opposes the spin and is usually as large or larger. The real moments on uranium, and their order, may be quite different, or they may vanish."]}, "notes": ["The moments on uranium are the spins alone, without the orbital moment, which opposes the spin and is usually as large or larger. The real moments on uranium, and their order, may be quite different, or they may vanish.", "Uranium has no stable isotope, so this crystal is radioactive.", "Elemental U has several states of the f electrons in B3LYP, and we haven't checked that the lowest is found. So a formation energy is less sure than usual."], "caution": "Some of these results are doubtful; see the notes after them.", "values": {"volume_Å3_per_atom": 10.4, "density_g_per_cm3": 8.98, "formation_energy_eV_per_atom": -0.637, "band_gap_eV": 0.0, "magnetic_order": "antiferromagnetic", "net_spin_moment_μB_per_formula_unit": 0.0, "largest_atomic_spin_moment_μB": 2.12}, "structure": {"cell": {"a": 7.162, "c": 4.054}, "sites": [["U", "4g", 0.1858, 0.6858, 0], ["B", "4e", 0, 0, 0.2014], ["B", "4h", 0.4113, 0.9113, 0.5], ["B", "8j", 0.0375, 0.176, 0.5]], "relaxed_in": "B3LYP", "starting_structure": "a measured one from the Crystallography Open Database", "before_relaxation": {"space_group": "P4/mbm", "cell": {"a": 7.08, "c": 3.978}, "sites": [["U", "4g", 0.19, 0.69, 0], ["B", "4e", 0, 0, 0.213], ["B", "4h", 0.414, 0.914, 0.5], ["B", "8j", 0.042, 0.174, 0.5]]}}, "measured": ["Measured at an unlisted temperature: a = 7.080 Å and c = 3.978 Å (Blum and Bertaut, Acta Crystallographica, 1954; COD 1008113). The relaxed volume is 4.3% larger. In the measured cell, the relaxed fractional coordinates put every atom within 0.05 Å of its measured place."], "notes_on_the_results": {"notes": ["Relaxed UB₄: space group P4/mbm, 20 atoms in the primitive cell, 10.40 Å³ per atom, 8.98 g/cm³", "Neighbours: U has 18 B at 2.74 to 3.05 Å and 5 U (4 at 3.70 and 1 at 3.76 Å). B1 has 5 B (1 at 1.63 and 4 at 1.77 Å) and 4 U at 2.74 Å. B2 has 3 B (2 at 1.72 and 1 at 1.80 Å) and 6 U (4 at 2.91 and 2 at 3.05 Å). B3 has 5 B (1 at 1.72, 2 at 1.77 and 2 at 1.82 Å) and 4 U (2 at 2.77 and 2 at 2.84 Å).", "Formation energy: −0.637 eV per atom, from α-U (space group Cmcm) and α-rhombohedral B (space group R-3m).", "Magnetism: antiferromagnetic, with no net moment. Spins are opposed in half of the U–U pairs at 3.70 Å and in all at 3.76 Å. The spins form alternating (100) layers, 0.9 to 2.7 Å apart. The moments within atomic spheres, whose radii are about 0.4 of each atom's shortest bond and so grow with it, are U ±2.12 μB. This order is the lowest that a search in r²SCAN found from 12 collinear starts. B3LYP didn't give both parallel and opposed spins in states that can be compared, so no energy between orders is given. In r²SCAN itself, the best order with opposed spins lies 47 meV per U below parallel spins.", "A second start, with a U on the open shells, didn't converge in at least one of the states that were compared. So a lower state may have been missed, which can lie 0.2 eV per atom below this one.", "This order strains the crystal by up to 0.3% and shifts atoms by up to 0.02 Å, which is averaged out in the structure above.", "B3LYP began from r²SCAN's result, and ran on a coarser k-mesh. r²SCAN makes this crystal a metal, unlike B3LYP, so it can't correct the energy for that mesh, which may leave it off by a few meV per atom.", "r²SCAN had relaxed the crystal to 10.10 Å³ per atom.", "The first relaxation, in r²SCAN, ended with no gap, so B3LYP was also started from the starting structure. That start ended within 4 meV per atom of the first, which is too near to rank them on these k-meshes. The first one's result is given.", "Band gap (B3LYP): none, or under 0.05 eV. The band edges aren't followed once the gap has closed, so how far the bands overlap or have crossed is unknown."]}, "run_times": {"this_calculation": ["r²SCAN single point, 11 runs (20 atoms): from 20 s (160 k-points, light settings) to 5.8 min (64 k-points, spin-polarised) on 4 vCPUs, summing to 17 min.", "r²SCAN single point, 30 runs (spin-polarised): from 17 s (20 atoms, 160 k-points, light settings) to 5.8 min (20 atoms, 450 k-points) on 16 vCPUs, summing to 41 min.", "r²SCAN relaxation, 4 runs (20 atoms, spin-polarised): from 97 s (192 k-points, 7 steps) to 8.1 min (180 k-points, 7 steps) on 16 vCPUs (AMD EPYC), summing to 19 min.", "B3LYP single point, 8 runs (20 atoms, spin-polarised): from 7.7 min (54 k-points) to 24 min (64 k-points) on 16 vCPUs, summing to 2.3 h.", "PBEsol+U single point, 13 runs (20 atoms, 12 k-points, spin-polarised): 13 s to 2.1 min each on 4 vCPUs, summing to 9.3 min.", "PBEsol+U search for the lowest filling of the orbitals, 5 runs (20 atoms, 12 k-points, spin-polarised, light settings): 28 to 48 s each on 4 vCPUs, summing to 2.9 min.", "B3LYP single point, with its SCF unconverged, 4 runs (20 atoms, spin-polarised): from 78 s (54 k-points) to 96 s (64 k-points) on 16 vCPUs, summing to 5.9 min.", "B3LYP relaxation, 4 runs (20 atoms, spin-polarised): from 13 min (54 k-points, 6 steps) to 45 min (64 k-points, 7 steps) on 16 vCPUs (AMD EPYC), summing to 1.9 h.", "r²SCAN single point with band energies, 4 runs (20 atoms, 400 k-points, spin-polarised): from 4.2 min (bands at 24 k-points) to 6.8 min (bands at 208 k-points) on 16 vCPUs, summing to 21 min.", "B3LYP single point with band energies, 2 runs (20 atoms, 108 k-points, spin-polarised): 25 min (bands at 4 k-points) and 39 min (bands at 9 k-points) on 16 vCPUs (AMD EPYC).", "B3LYP single point with band energies, stopped by an error (20 atoms, 108 k-points, bands at 9 k-points, spin-polarised): 40 min on 16 vCPUs (AMD EPYC).", "B3LYP single point with band energies, with its SCF unconverged (20 atoms, 108 k-points, bands at 9 k-points, spin-polarised): 3.2 min on 16 vCPUs (AMD EPYC).", "Together these used 121 vCPU-hours."]}}